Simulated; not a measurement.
{"series": "Ar through sheets with one metal vacancy", "what_changes": "the sheet", "about": "These values are gathered from the members' own records, and the series may have further members that aren't given here. A pair of members is compared in the methods that have both. The methods disagree on it if two put it in opposite orders, each by more than any stated margin, and it's otherwise too close to tell if one is within that margin. Signs are counted likewise. A percentage is null where the mean size is within the margin. Agreement between methods doesn't show that they're right.", "quantities": [{"quantity": "the highest saddle on the lowest way through that was found, over the free gas and the empty sheet (negative where it's no barrier to a molecule that comes from the gas), in eV", "methods_and_checks": ["Plane-wave PAW DFT in VASP 6.6.1, on a neutral, free-standing sheet. r²SCAN+rVV10 (in TaS₂ and NbS₂, rev-vdW-DF2) relaxed the minima and paths, which the learned potential PET-MAD-S 1.6 proposed, and the other functionals are single points at its structures. Energies are static, with no zero-point terms. This kind missed four of its five marks against measurements, in r²SCAN+rVV10, one of them only for want of two rates. The barriers out of bilayer silica's cage for Ar, Kr and Xe are 1% under, 11% over and 22% over those that we infer from release temperatures on Ru (Zhong et al., Adv. Funct. Mater. 29, 1806583), so their rise from Ar to Xe is 57% too steep. Ten wells on graphene are 19% deeper in all than values scaled from graphite's, and neon's twice as deep. Three wells' heights are within 4%. Of twelve measured limits on rates through perfect sheets, ten are met, and for two we have no rate. We found no measured barrier for a known vacancy, boundary or hole, so those are unchecked. The search can miss a lower path or minimum. Eight random cases were searched again, harder and from another seed: seven gave the same within 2 meV, and one a top 16% higher. In cells 1.8 times as large, three cases on graphene and h-BN had tops and wells within 7%. The other functionals are at the main one's lattice constant, so part of their spread is strain. In graphene and h-BN, RPBE gains about 0.8 eV for each Å by which the sheet's bonds lengthen in all, which can be most of a low barrier, and rev-vdW-DF2 a third of that. On the chalcogenides that turns the relaxations' noise into up to 0.01 eV, or all of helium's well. "], "members": [{"member": "monolayer 1H-MoSe₂", "note": "In r²SCAN+rVV10 the cell's moment at the top isn't that of the empty sheet and the free gas, so the top and any rate assume that the spin changes freely on the way.", "r²SCAN+rVV10": 3.94, "HSE06+D3(BJ)": 3.73, "rev-vdW-DF2": 3.76, "RPBE+D3(0)": 4.13}, {"member": "monolayer 1H-MoS₂", "note": "1 of the proposed minima didn't relax in DFT, and could be lower.", "r²SCAN+rVV10": 4.2, "HSE06+D3(BJ)": 3.72, "rev-vdW-DF2": 4.1, "RPBE+D3(0)": 4.47}], "agreement": {"margin": 0.05, "all methods": {"on_each_member's_sign": {"agree": 2, "disagree": 0}, "on_each_pair's_order": {"agree": 0, "disagree": 0, "too_close_to_tell": 1}}, "HSE06+D3(BJ) against r²SCAN+rVV10": {"on_each_member's_sign": {"agree": 2, "disagree": 0}, "on_each_pair's_order": {"agree": 0, "disagree": 0, "too_close_to_tell": 1}, "mean_difference": -0.345, "mean_absolute_difference_as_percent_of_the_mean_size": 8.5, "mean_absolute_difference_in_changes_between_members_as_percent_of_their_mean_size": 103.8}, "rev-vdW-DF2 against r²SCAN+rVV10": {"on_each_member's_sign": {"agree": 2, "disagree": 0}, "on_each_pair's_order": {"agree": 1, "disagree": 0}, "mean_difference": -0.14, "mean_absolute_difference_as_percent_of_the_mean_size": 3.4, "mean_absolute_difference_in_changes_between_members_as_percent_of_their_mean_size": 30.8}, "RPBE+D3(0) against r²SCAN+rVV10": {"on_each_member's_sign": {"agree": 2, "disagree": 0}, "on_each_pair's_order": {"agree": 1, "disagree": 0}, "mean_difference": 0.23, "mean_absolute_difference_as_percent_of_the_mean_size": 5.7, "mean_absolute_difference_in_changes_between_members_as_percent_of_their_mean_size": 30.8}}}, {"quantity": "the lowest unbonded minimum that was found at the opening before any hump of the way through, from above, over the free gas and the empty sheet (negative where it binds), in eV", "methods_and_checks": ["Plane-wave PAW DFT in VASP 6.6.1, on a neutral, free-standing sheet. r²SCAN+rVV10 (in TaS₂ and NbS₂, rev-vdW-DF2) relaxed the minima and paths, which the learned potential PET-MAD-S 1.6 proposed, and the other functionals are single points at its structures. Energies are static, with no zero-point terms. This kind missed four of its five marks against measurements, in r²SCAN+rVV10, one of them only for want of two rates. The barriers out of bilayer silica's cage for Ar, Kr and Xe are 1% under, 11% over and 22% over those that we infer from release temperatures on Ru (Zhong et al., Adv. Funct. Mater. 29, 1806583), so their rise from Ar to Xe is 57% too steep. Ten wells on graphene are 19% deeper in all than values scaled from graphite's, and neon's twice as deep. Three wells' heights are within 4%. Of twelve measured limits on rates through perfect sheets, ten are met, and for two we have no rate. We found no measured barrier for a known vacancy, boundary or hole, so those are unchecked. The search can miss a lower path or minimum. Eight random cases were searched again, harder and from another seed: seven gave the same within 2 meV, and one a top 16% higher. In cells 1.8 times as large, three cases on graphene and h-BN had tops and wells within 7%. The other functionals are at the main one's lattice constant, so part of their spread is strain. In graphene and h-BN, RPBE gains about 0.8 eV for each Å by which the sheet's bonds lengthen in all, which can be most of a low barrier, and rev-vdW-DF2 a third of that. On the chalcogenides that turns the relaxations' noise into up to 0.01 eV, or all of helium's well. "], "members": [{"member": "monolayer 1H-MoSe₂", "r²SCAN+rVV10": -0.089, "HSE06+D3(BJ)": -0.124, "rev-vdW-DF2": -0.085, "RPBE+D3(0)": -0.091}, {"member": "monolayer 1H-MoS₂", "r²SCAN+rVV10": -0.092, "HSE06+D3(BJ)": -0.126, "rev-vdW-DF2": -0.086, "RPBE+D3(0)": -0.084}], "agreement": {"margin": 0.02, "all methods": {"on_each_member's_sign": {"agree": 2, "disagree": 0}, "on_each_pair's_order": {"agree": 0, "disagree": 0, "too_close_to_tell": 1}}, "HSE06+D3(BJ) against r²SCAN+rVV10": {"on_each_member's_sign": {"agree": 2, "disagree": 0}, "on_each_pair's_order": {"agree": 0, "disagree": 0, "too_close_to_tell": 1}, "mean_difference": -0.0345, "mean_absolute_difference_as_percent_of_the_mean_size": 38.1, "mean_absolute_difference_in_changes_between_members_as_percent_of_their_mean_size": null}, "rev-vdW-DF2 against r²SCAN+rVV10": {"on_each_member's_sign": {"agree": 2, "disagree": 0}, "on_each_pair's_order": {"agree": 0, "disagree": 0, "too_close_to_tell": 1}, "mean_difference": 0.005, "mean_absolute_difference_as_percent_of_the_mean_size": 5.5, "mean_absolute_difference_in_changes_between_members_as_percent_of_their_mean_size": null}, "RPBE+D3(0) against r²SCAN+rVV10": {"on_each_member's_sign": {"agree": 2, "disagree": 0}, "on_each_pair's_order": {"agree": 0, "disagree": 0, "too_close_to_tell": 1}, "mean_difference": 0.003, "mean_absolute_difference_as_percent_of_the_mean_size": 5.5, "mean_absolute_difference_in_changes_between_members_as_percent_of_their_mean_size": null}}}]}